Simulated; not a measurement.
{"formula": "Tl3NdEr2S6", "space_group": "C2/m", "property": "band gap", "method": {"name": "HSE06, without phonons or spin–orbit coupling, but for the values that name the coupling", "program": "our DFT code", "known_error": "In our tests on six semiconductors with 4f electrons in the core, HSE06's gap was narrower than the measured one, mostly an edge of absorption, by 0.35 eV on average and by up to 0.6."}, "notes": ["Real 4f levels can lie within the gap, and absorb light below it.", "Coordinates of k are in the reciprocal axes of the conventional cell.", "The remaining notes are on the crystal's structure and ground state.", "Nd and Er are calculated as trivalent, with their 4f electrons held in the core, so those moments and levels are left out. Their PAW files are pslibrary's, regenerated with an added f projector that was set by agreement with VASP.", "The ground state's values with spin–orbit coupling are our DFT code's without it, plus the changes that VASP finds in r²SCAN, since our DFT code can't add it with our PAW files that hold 4f electrons in the core."], "caution": "The crystal's structure or ground state is in some doubt; see the notes after the results.", "structure": {"cell": {"a": 6.952, "b": 12.036, "c": 7.802, "beta": 107.26}, "sites": [["Tl", "2a", 0, 0, 0], ["Tl", "4g", 0, 0.3355, 0], ["Nd", "2d", 0, 0.5, 0.5], ["Er", "4h", 0, 0.1667, 0.5], ["S", "4i", 0.2211, 0, 0.6991], ["S", "8j", 0.24, 0.3272, 0.7019]], "relaxed_in": "r²SCAN+rVV10", "starting_structure": "a calculated one from the Alexandria database"}, "values": {"band_gap_eV": 2.11, "gap_type": "indirect", "valence_top_at": "zone-boundary point k = (0, 0, 0.5)", "conduction_bottom_at": "zone-boundary point k = (0, 1, 0)", "least_direct_gap_eV": 2.46, "least_direct_gap_at": "zone-boundary point k = (0, 0, 0.5)", "band_gap_with_spin_orbit_eV": 1.99, "least_direct_gap_with_spin_orbit_eV": 2.3}, "ground_state": {"method": "r²SCAN+rVV10", "program": "our DFT code", "energy_above_hull_meV_per_atom": 5, "band_gap_eV": 1.77, "band_gap_with_spin_orbit_eV": 1.65, "magnetic_order_without_4f_moments": "none"}, "notes_on_the_results": {"notes": ["The gap with spin–orbit coupling is HSE06's, less the 0.12 eV that the coupling takes from the gap in VASP's r²SCAN on this structure. That is only an estimate, and may be too wide, since VASP's band edges weren't searched for. The least direct gap with it is estimated in the same way. The coupling can't be added in our DFT code, since our PAW files with 4f electrons in the core are only scalar-relativistic.", "The remaining notes are on the crystal's structure and ground state.", "The ground state's band edges weren't searched for again with spin–orbit coupling, so its gap with that may be too wide."]}, "run_times": {"this_property": ["Our DFT code, HSE06 single point with band energies (12 atoms, 30 k-points, bands at 6 k-points): 4.0 min on 16 vCPUs (Intel Xeon)."]}}